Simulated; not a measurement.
{"formula": "Ni2PdPtSi2", "space_group": "P4mm", "property": "band gap", "method": {"name": "HSE06, without phonons or spin–orbit coupling, but for the values that name the coupling", "program": "dft", "known_error": "In our tests HSE06 closed several narrow gaps, of up to 0.3 eV, and an optical one of 0.75 eV. A zero can also be false where the real crystal has a lower symmetry."}, "structure": {"cell": {"a": 3.541, "c": 6.026}, "sites": [["Ni", "2c", 0.5, 0, 0], ["Pd", "1a", 0, 0, 0.3649], ["Pt", "1b", 0.5, 0.5, 0.6362], ["Si", "1a", 0, 0, 0.7562], ["Si", "1b", 0.5, 0.5, 0.2422]], "relaxed_in": "r²SCAN", "starting_structure": "a calculated one from the Open Quantum Materials Database"}, "values": {"band_gap_eV": 0.0, "band_gap_with_spin_orbit_eV": 0.0}, "ground_state": {"method": "r²SCAN", "program": "dft", "energy_above_hull_meV_per_atom": 0, "band_gap_eV": 0.0, "band_gap_with_spin_orbit_eV": 0.0, "magnetic_order": "none"}, "notes_on_the_results": {"notes": ["When HSE06 is made self-consistent with spin–orbit coupling, there is still no gap."]}, "run_times": {"this_property": ["HSE06 single point with band energies (6 atoms, 216 k-points, bands at 4 k-points): 18 s on 16 vCPUs (AMD EPYC).", "r²SCAN+SOC single point with band energies (6 atoms, 384 k-points, with a search for the band edges over many further k-points): 9 s on 16 vCPUs (AMD EPYC).", "HSE06+SOC single point with band energies (6 atoms, 216 k-points, bands at 2 k-points): 85 s on 16 vCPUs (AMD EPYC).", "Together these used 30 vCPU-minutes."]}}